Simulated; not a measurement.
{"formula": "CsLaMgSe3", "space_group": "Cmcm", "property": "effective masses", "method": {"name": "r²SCAN+rVV10 without spin–orbit coupling or phonons, as the bare bands' conductivity masses, averaged over each edge's carriers at 300 K", "program": "The DFT code and BoltzTraP2 26.3.1", "known_error": "In our tests against HSE06 with spin–orbit coupling, r²SCAN's mean masses were 8% off for the electrons of 12 semiconductors and 13% off for the holes of nine, which were mostly too light."}, "notes": ["A carrier's mass is the harmonic mean over directions.", "The distance to the next band is the least at one k-point, among the states within 0.1 eV of the edge.", "Coordinates of k are in the reciprocal axes of the conventional cell.", "The remaining notes are on the crystal's structure and ground state.", "The gap in r²SCAN+rVV10 is typically 20 to 30% too narrow, by our tests."], "structure": {"cell": {"a": 4.419, "b": 15.62, "c": 11.677}, "sites": [["Cs", "4c", 0, 0.2602, 0.25], ["La", "4a", 0, 0, 0], ["Mg", "4c", 0, 0.5399, 0.25], ["Se", "4c", 0, 0.9468, 0.25], ["Se", "8f", 0, 0.3778, 0.5629]], "relaxed_in": "r²SCAN+rVV10", "starting_structure": "a calculated one from the Alexandria database"}, "values": {"electron_mass_mₑ": 0.77, "electron_masses_by_direction_mₑ": {"along a": 0.45, "along c": 1.2, "along b": 1.2}, "electron_density_of_states_mass_mₑ": 0.85, "effective_density_of_conduction_states_at_300_K_per_cm3": 2e+19, "conduction_bottom_at": "zone-boundary point k = (0, 1, 0)", "distance_to_the_next_conduction_band_eV": 0.21, "hole_mass_mₑ": 2.4, "hole_masses_by_direction_mₑ": {"along a": 1.0, "along b": 4.9, "along c": 12}, "hole_density_of_states_mass_mₑ": 8.7, "effective_density_of_valence_states_at_300_K_per_cm3": 6.4e+20, "valence_top_at": "Γ", "distance_to_the_next_valence_band_eV": 0.0}, "ground_state": {"method": "r²SCAN+rVV10", "program": "dft", "energy_above_hull_meV_per_atom": 24, "magnetic_order": "none"}, "notes_on_the_results": {"notes": ["Two bands meet at the valence top, to within 5 meV."]}, "run_times": {"this_property": ["r²SCAN+rVV10 single point with band energies, 6 runs (12 atoms, 24 k-points): from 9 s (bands at 34 k-points) to 58 s (bands at 320 k-points) on 16 vCPUs, summing to 2.8 min.", "BoltzTraP2, band interpolation and Boltzmann transport (12 atoms, 8 bands, 713 irreducible k-points): 12 s on 4 vCPUs (AMD EPYC).", "Together these used 45 vCPU-minutes."]}}